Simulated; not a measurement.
{"formula": "Al(NO3)3·6H2O", "space_group": "C2/c", "property": "orbital make-up of the electronic states", "method": {"name": "r²SCAN+rVV10, with Löwdin's projections of the states", "program": "our DFT code", "known_error": "In our tests on 61 crystals, our DFT code and VASP agreed within 0.05 eV on a centre and 1 point on a share nine times in ten, but another choice of orbitals often changes a share by 10 to 60% of itself, and typically moves a centre by 0.1 eV, or by 0.3 for an early metal's d and 0.7 for a metal's p."}, "notes": ["Our DFT code projects the states on free atoms' orbitals, made orthogonal by Löwdin's method, and our own script averages over energy, so counts and shares are approximate.", "A shell's centre is the mean energy of the middle 80% of its filled states, over all its element's atoms, and its marks are the means around their 10% and 90% points. Its count includes its share of the bonds, so a formally empty shell has one too.", "What a shell has below the lowest energy that is counted, as in the 2s bands of N, O and F, is left out, so its count can be short.", "Energies are from the valence-band top, and states are counted down to −12 eV. A shell may have gaps between its marks, so its centre is a mean and needn't be a level. Weight in a distant band can pull a mark far out, and the centre too.", "The shares of the highest filled and the lowest empty state are means over any states that are degenerate with them. Those within 0.3 eV can differ, since a flatter band nearby can outweigh that state.", "The rest of the states lies in shells that aren't named, such as most elements' outer s, or in no orbital, as between the atoms.", "The remaining notes are on the crystal's structure and ground state.", "In a crystal of molecules, the gap in r²SCAN+rVV10 was typically 35 to 45% narrower than by G₀W₀ in our tests."], "caution": "The crystal's structure or ground state is in some doubt; see the notes after the results.", "values": {"filled_shells": {"N 2p": {"electrons_per_atom": 1.8, "centre_eV": -7.47, "lower_mark_eV": -8.2, "upper_mark_eV": -6.7}, "H 1s": {"electrons_per_atom": 0.4, "centre_eV": -7.48, "lower_mark_eV": -9.4, "upper_mark_eV": -4.8}, "Al 3p": {"electrons_per_atom": 0.7, "centre_eV": -5.47, "lower_mark_eV": -7.6, "upper_mark_eV": -2.9}, "O 2p": {"electrons_per_atom": 4.7, "centre_eV": -3.64, "lower_mark_eV": -8.1, "upper_mark_eV": -0.8}}, "shares_within_0.3_eV_of_the_valence_band_top_percent": {"O 2p": 99, "the rest": 1}, "shares_within_0.3_eV_of_the_conduction_band_bottom_percent": {"O 2p": 56, "N 2p": 38, "H 1s": 1, "the rest": 4}, "shares_of_the_highest_filled_state_percent": {"O 2p": 99, "the rest": 1}, "shares_of_the_lowest_empty_state_percent": {"O 2p": 56, "N 2p": 38, "H 1s": 2, "the rest": 4}}, "structure": {"cell": {"a": 10.779, "b": 12.049, "c": 8.557, "beta": 93.15}, "sites": [["N", "4e", 0, 0.0433, 0.25], ["N", "8f", 0.153, 0.3939, 0.5215], ["H", "8f", 0.0305, 0.3103, 0.9196], ["H", "8f", 0.1202, 0.3675, 0.7944], ["H", "8f", 0.1057, 0.0979, 0.8938], ["H", "8f", 0.1281, 0.2162, 0.2445], ["H", "8f", 0.1903, 0.336, 0.2605], ["H", "8f", 0.2087, 0.0436, 1.0137], ["Al", "4c", 0.25, 0.25, 0], ["O", "4e", 0, 0.9376, 0.25], ["O", "8f", 0.1053, 0.2996, 0.5071], ["O", "8f", 0.0824, 0.0933, 0.329], ["O", "8f", 0.1164, 0.316, 0.884], ["O", "8f", 0.1368, 0.4519, 0.6397], ["O", "8f", 0.1664, 0.1139, 0.9824], ["O", "8f", 0.1673, 0.2761, 0.1861], ["O", "8f", 0.2177, 0.4306, 0.4149]], "relaxed_in": "r²SCAN+rVV10", "starting_structure": "a measured one from the Crystallography Open Database"}, "ground_state": {"method": "r²SCAN+rVV10", "program": "our DFT code", "energy_above_hull_meV_per_atom": 0, "magnetic_order": "none"}, "notes_on_the_results": {"notes": ["The remaining notes are on the crystal's structure and ground state.", "Its volume ends 7% smaller and its cell's a ends 7% shorter than in the measured structure from which it began. The calculation leaves out thermal and zero-point expansion."]}, "run_times": {"this_property": ["Our DFT code, r²SCAN+rVV10 single point with density of states (62 atoms, 3×3×3 k-mesh, 7×7×7 k-mesh for the density of states): 2.1 min on 16 vCPUs (Intel Xeon)."]}}